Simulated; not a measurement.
{"formula": "SrPbIn2I6", "space_group": "R3", "property": "Bader charges", "method": {"name": "r²SCAN+rVV10, with Bader's analysis of the density", "program": "our DFT code", "known_error": "In our tests on over 100 crystals, our DFT code's and VASP's mean charges of an element differed by 0.01 e in the median, and by about 0.3 e at most, in perchlorates, where our DFT code's match a calculation with all the electrons."}, "notes": ["A Bader charge is not an oxidation state: in a salt it's usually smaller, and in an alloy it also counts how the atoms share the space.", "Our own script averages the atoms' charges, and gives any maximum of the density on a bond between two like atoms of a non-metal or metalloid to those atoms.", "The values leave out spin–orbit coupling.", "The remaining notes are on the crystal's structure and ground state.", "Without spin–orbit coupling, the gap in r²SCAN+rVV10 of a halide of Tl or Pb is typically about 10% too narrow.", "With spin–orbit coupling a gap in r²SCAN+rVV10 is usually too narrow, so it needn't be nearer the real one than the gap without."], "values": {"mean_charges_e": {"Sr": 1.54, "Pb": 1.05, "In": 0.66, "I": -0.65}, "mean_basin_volumes_Å3": {"Sr": 20.7, "Pb": 27.0, "In": 33.8, "I": 54.4}}, "structure": {"cell": {"a": 8.556, "c": 21.548}, "sites": [["Sr", "3a", 0, 0, 0], ["Pb", "3a", 0, 0, 0.4988], ["In", "3a", 0, 0, 0.2959], ["In", "3a", 0, 0, 0.7965], ["I", "9b", 0.053, 0.349, 0.5721], ["I", "9b", 0.0554, 0.6992, 0.0719]], "relaxed_in": "r²SCAN+rVV10", "starting_structure": "a calculated one from the Alexandria database"}, "ground_state": {"method": "r²SCAN+rVV10", "program": "our DFT code", "energy_above_hull_meV_per_atom": 68, "magnetic_order": "none"}, "notes_on_the_results": {"notes": ["The basins leave out 3% of the cell, where the density is under 0.001 electrons per bohr³."]}, "run_times": {"this_property": ["Our DFT code, r²SCAN+rVV10 single point with Bader charges (10 atoms, 98 k-points): 67 s on 4 vCPUs (Intel Xeon)."]}}